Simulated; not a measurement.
{"formula": "Cd2Re2O7", "space_group": "I-4m2", "property": "relaxed structure and ground state", "method": {"name": "rev-vdW-DF2", "program": "VASP 6.6.1", "in_general": "The crystal is relaxed with density functional theory in VASP, a plane-wave PAW code, using rev-vdW-DF2, a nonlocal van der Waals functional, with spin. DFT starts from a learned potential's guess (PET-MAD or PET-OMat) where that lies near the starting structure, and from the starting structure too where the guess goes far. A few collinear magnetic orders are tried wherever a moment survives, and the relaxation keeps the starting symmetry unless such an order lowers it. All this is at 0 K, for perfectly ordered crystals, without zero-point energy, spin–orbit coupling or a Hubbard U. VASP gives the energies, forces and stresses, and our own optimiser moves the atoms and the cell, with the stress corrected for the finite cutoff."}, "structure": {"cell": {"a": 7.269, "c": 10.325}, "sites": [["Cd", "8i", 0.2387, 0, 0.863], ["Re", "8i", 0.2505, 0, 0.3756], ["O", "2a", 0, 0, 0], ["O", "2c", 0, 0.5, 0.25], ["O", "4e", 0, 0, 0.2933], ["O", "4f", 0, 0.5, 0.5809], ["O", "8g", 0.3202, 0.3202, 0], ["O", "8h", 0.2992, 0.7992, 0.25]], "relaxed_in": "rev-vdW-DF2", "starting_structure": "a measured one from the Crystallography Open Database", "before_relaxation": {"space_group": "Fd-3m", "origin_choice": 2, "cell": {"a": 10.219}, "sites": [["Cd", "16c", 0, 0, 0], ["Re", "16d", 0.5, 0.5, 0.5], ["O", "8a", 0.125, 0.125, 0.125], ["O", "48f", 0.4411, 0.125, 0.125]]}}, "values": {"volume_Å3_per_atom": 12.4, "density_g_per_cm3": 8.63, "formation_energy_eV_per_atom": -1.495, "band_gap_eV": 0.0, "magnetic_order": "none"}, "measured": ["Measured at an unlisted temperature, in space group Fd-3m: a = 10.219 Å (Donohue et al., Inorganic Chemistry 4, 1152, 1965; COD 4344503). The relaxed volume is 2.2% larger. The relaxed crystal is less symmetric than the measured one: its cell's shape differs by strains of up to 0.3%, and its atoms are displaced by up to 0.23 Å."], "notes_on_the_results": {"notes": ["Relaxed Cd₂Re₂O₇: space group I-4m2, 22 atoms in the primitive cell, 12.40 Å³ per atom, 8.63 g/cm³", "The crystal began in space group Fd-3m with 22 atoms in the primitive cell, and lost some of that symmetry.", "Neighbours: Cd has 8 O (5 at 2.23 to 2.48 and 3 at 2.79 to 2.94 Å). Re has 6 O at 1.87 to 2.01 Å [ReO₆ octahedron, angles 83 to 96°]. O1 and O2 have 4 Cd at 2.23 to 2.24 Å. O3 and O6 have 2 Re at 1.98 to 2.01 Å (130 to 134° apart) and 2 Cd at 2.37 to 2.48 Å. O4 and O5 have 2 Re at 1.87 to 1.90 Å (146 to 152° apart) and 2 Cd at 2.79 to 2.94 Å. The shortest Cd–Cd distance is 3.47 Å, Cd–Re 3.52 Å and Re–Re 3.63 Å.", "Formation energy: −1.495 eV per atom, from hcp Cd (space group P6_3/mmc), hcp Re (space group P6_3/mmc) and O₂ molecules.", "Magnetism: no moments. This structure was reached by a start whose moments died as it relaxed, and no other start with spin was tried on it.", "This is the lowest state found from 14 collinear starts. On the structure relaxed from parallel spins, rougher runs with fewer k-points give the states these energies in meV per Re, by the share of Re–Re pairs that are opposed: 1/3 at 3.64 Å and 2/3 at 6.30 Å (0.5 μB on Re), −1.4; parallel (0.3 μB on Re), 0; half at 3.64 Å and half at 6.30 Å (0.3 μB on Re), +4.2; 2/3 at 3.64 Å and 2/3 at 6.30 Å (0.4 μB on Re), +5.3. With each relaxed and with the full k-points, this state lies 121 meV per Re below parallel spins. Parallel spins relaxed to another structure, so that difference includes the change of structure. The list leaves out further states, from +13.7 up.", "Band gap (rev-vdW-DF2): none, as the valence and conduction bands overlap, by at least 0.29 eV. The density of states at the Fermi level, averaged over about 0.1 eV, is 0.22 per eV per atom."]}, "run_times": {"this_calculation": ["VASP, rev-vdW-DF2 single point, 22 runs: from 44 s (22 atoms, 16 k-points, spin-polarised, light settings) to 16 min (44 atoms, 96 k-points, spin-polarised) on 32 vCPUs (AMD EPYC), summing to 66 min.", "The learned potential PET-OMat, finite-difference Hessian to precondition DFT's relaxation, 4 runs: from 10 s to 13 s (both of those: 22 atoms) on 4 vCPUs, summing to 45 s.", "VASP, rev-vdW-DF2 relaxation, 7 runs: from 3.3 min (22 atoms, 4×4×4 k-mesh, 3 steps) to 82 min (44 atoms, 36 k-points, spin-polarised, 10 steps) on 32 vCPUs (AMD EPYC), summing to 4.9 h.", "VASP, rev-vdW-DF2 single point with band energies (22 atoms, 200 k-points, bands at 234 k-points): 11 min on 32 vCPUs (Intel Xeon).", "Together these used 198 vCPU-hours."]}}